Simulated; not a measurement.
{"formula": "IrCl4F6", "space_group": "P2_1/c", "property": "band gap", "method": {"name": "HSE06, without phonons or spin–orbit coupling", "program": "dft", "known_error": "In our one test on a magnet of a 4d or 5d metal HSE06's gap was about 2 eV wider than the measured one, and in 44 magnetic insulators of 3d metals it missed by 0.7 eV on average."}, "notes": ["HSE06 with spin–orbit coupling isn't set up here for magnets.", "Spin–orbit coupling, which is left out, may change this gap.", "Coordinates of k are in the reciprocal axes of the conventional cell.", "The remaining notes are on the crystal's structure and ground state.", "The crystal's molecules are separate and have unpaired electrons, so the run could miss a gap that needs those to stay on their own molecules, or the molecules to distort or pair up.", "Without a U, r²SCAN+rVV10 can turn an insulating oxide or halide with moments into a metal.", "The magnetic orders were compared without spin–orbit coupling, which is strong on Ir, and can change which is lowest.", "r²SCAN+rVV10 can give a metal moments that are too large, or that the real one lacks, and can choose the wrong order."], "caution": "The crystal's structure or ground state is in some doubt; see the notes after the results.", "structure": {"cell": {"a": 4.992, "b": 11.003, "c": 7.298, "beta": 95.97}, "sites": [["Ir", "2a", 0, 0, 0], ["Cl", "4e", 0.2052, 0.1447, 0.5361], ["Cl", "4e", 0.4774, 0.6518, 0.1048], ["F", "4e", 0.1113, 0.628, 0.3594], ["F", "4e", 0.1704, 0.573, 0.7108], ["F", "4e", 0.3101, 0.0864, 0.9664]], "relaxed_in": "r²SCAN+rVV10", "starting_structure": "a calculated one from the Materials Project"}, "values": {"band_gap_eV": 0.21, "gap_type": "direct", "valence_top_at": "zone-boundary point k = (0.5, 0, 0)", "conduction_bottom_at": "zone-boundary point k = (0.5, 0, 0)", "least_direct_gap_eV": 0.21, "band_gap_with_spin_orbit_eV": null}, "ground_state": {"method": "r²SCAN+rVV10", "program": "dft", "energy_above_hull_meV_per_atom": 3, "band_gap_eV": 0.0, "band_gap_with_spin_orbit_eV": 0.0, "magnetic_order": "ferromagnetic", "kind_of_order_is_decided_in_this_method": false}, "notes_on_the_results": {"notes": ["Both edges belong to the minority spin.", "The remaining notes are on the crystal's structure and ground state.", "The magnetic order is undecided, since the lowest states are too close to rank with confidence.", "Spin–orbit coupling takes the ground state's density of states at the Fermi level from 0.30 to 0.53 per eV per atom. So large a change may come from a sharp peak, and is then unreliable."]}, "run_times": {"this_property": ["HSE06 single point with band energies, 3 runs (22 atoms, 40 k-points, spin-polarised): from 59 s to 74 s (both of those: bands at 9 k-points) on 32 vCPUs (AMD EPYC), summing to 3.2 min.", "PBEsol+U single point, 7 runs (22 atoms, 6 k-points, spin-polarised): 17 s to 2.4 min each on 4 vCPUs (AMD EPYC), summing to 4.3 min.", "PBEsol+U search for the lowest filling of the orbitals (22 atoms, 6 k-points, spin-polarised, light settings): 4.3 min on 4 vCPUs (AMD EPYC).", "Together these used 2.3 vCPU-hours."]}}